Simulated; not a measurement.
{"formula": "Cs2Cu2HfSe4", "space_group": "C222", "property": "band gap", "method": {"name": "HSE06, without phonons or spin–orbit coupling, but for the values that name the coupling", "program": "dft", "known_error": "In our tests on nine compounds of Cu with an early transition metal, HSE06 was usually too wide, by 0.3 eV on average, and in two such oxides of Ag it was within 0.25."}, "notes": ["The change that spin–orbit coupling makes to the gap is from HSE06 made self-consistent with it.", "Coordinates of k are in the reciprocal axes of the conventional cell."], "structure": {"cell": {"a": 5.9, "b": 14.4, "c": 5.904}, "sites": [["Cs", "4k", 0.25, 0.25, 0.2585], ["Cu", "2a", 0, 0, 0], ["Cu", "2c", 0.5, 0, 0.5], ["Hf", "2b", 0, 0.5, 0], ["Se", "8l", 0.2515, 0.4046, 0.7496]], "relaxed_in": "r²SCAN+rVV10", "starting_structure": "a calculated one, made by putting other elements into a structure from the Materials Project or the Crystallography Open Database and relaxing it with the learned potential PET-OMat"}, "values": {"band_gap_eV": 2.69, "gap_type": "indirect", "valence_top_at": "zone-boundary point k = (0, 0, 0.5)", "conduction_bottom_at": "zone-boundary point k = (0, 1, 0)", "least_direct_gap_eV": 3.02, "least_direct_gap_at": "zone-boundary point k = (0, 1, 0)", "band_gap_with_spin_orbit_eV": 2.68, "least_direct_gap_with_spin_orbit_eV": 3.01}, "ground_state": {"method": "r²SCAN+rVV10", "program": "dft", "energy_above_hull_meV_per_atom": 5, "band_gap_eV": 2.03, "band_gap_with_spin_orbit_eV": 2.01, "magnetic_order": "none"}, "run_times": {"this_property": ["HSE06 single point with band energies, 2 runs (9 atoms): 24 s (3×3×3 k-mesh, bands at 3 k-points) and 26 s (36 k-points, bands at 6 k-points) on 16 vCPUs (Intel Xeon).", "HSE06+SOC single point with band energies (9 atoms, 3×3×3 k-mesh, bands at 3 k-points): 2.3 min on 32 vCPUs (Intel Xeon).", "Together these used 86 vCPU-minutes."]}}